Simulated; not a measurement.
{"formula": "Sc2MgPt4Al", "space_group": "P4/mmm", "property": "electric field gradients and quadrupole couplings", "method": {"name": "r²SCAN", "program": "dft", "known_error": "These runs use's own PAW data, which differ from the ground state's."}, "notes": ["The gradients are for atoms at rest. Vzz is the tensor's principal value of largest size. A coupling is the size of eQVzz/h, for the isotope's tabulated quadrupole moment Q (Stone, IAEA, INDC(NDS)-0833, 2021). A site's number counts its element's sites in the structure's order.", "Spin–orbit coupling is left out, which can move the gradients at and beside Pt. In our tests it moved some heavy elements' by next to nothing, and Bi's in Bi₂Se₃ by over half.", "We haven't compared a gradient at Pt with measurement, so the known error doesn't cover it."], "caution": "Some of these results are doubtful; see the notes after them.", "values": {"sites": {"Sc1": {"Vzz_1e21_V_per_m2": 1.09, "asymmetry": 0.0, "isotope": "45Sc", "quadrupole_coupling_size_MHz": 5.82, "highest_NQR_line_MHz": 1.25}, "Sc2": {"Vzz_1e21_V_per_m2": 0.52, "asymmetry": 0.0, "isotope": "45Sc", "quadrupole_coupling_size_MHz": 2.77, "highest_NQR_line_MHz": 0.593}, "Mg": {"Vzz_1e21_V_per_m2": 0.72, "asymmetry": 0.0, "isotope": "25Mg", "quadrupole_coupling_size_MHz": 3.48, "highest_NQR_line_MHz": 1.04}, "Pt": {"Vzz_1e21_V_per_m2": 8.81, "asymmetry": 0.87, "Vzz_axis": "at right angles to c"}, "Al": {"Vzz_1e21_V_per_m2": -0.19, "asymmetry": 0.0, "isotope": "27Al", "quadrupole_coupling_size_MHz": 0.663, "highest_NQR_line_MHz": 0.199}}}, "structure": {"cell": {"a": 4.681, "c": 5.933}, "sites": [["Sc", "1a", 0, 0, 0], ["Sc", "1d", 0.5, 0.5, 0.5], ["Mg", "1b", 0, 0, 0.5], ["Pt", "4i", 0, 0.5, 0.2448], ["Al", "1c", 0.5, 0.5, 0]], "relaxed_in": "r²SCAN", "starting_structure": "a calculated one from the Open Quantum Materials Database"}, "ground_state": {"method": "r²SCAN", "program": "dft", "energy_above_hull_meV_per_atom": 38, "magnetic_order": "none"}, "notes_on_the_results": {"notes": ["By Löwdin's projections in the DFT code, Pt's d orbitals hold 9.10 electrons, and dxy + dx²−y² − (dxz + dyz)/2 − dz² is −0.10, with z along the axis of Vzz. These counts move charge from anions to cations, so they compare only between sites with like neighbours, and to about 0.03 electron. A positive imbalance makes Vzz more positive, but uneven p orbitals, which aren't counted, often outweigh it.", "The gradient at Pt is what is left of large parts that cancel.", "At Sc1, Sc2, Mg and Al, a coarser mesh of k-points may change the gradient by up to a quarter, or by 0.04 × 10²¹ V/m² where it is small.", "Where the asymmetry is near 1, Vzz's sign and axis say little."]}, "run_times": {"this_property": ["r²SCAN single point with electric field gradients (8 atoms, 2,916 k-points): 1.8 min on 4 vCPUs (Intel Xeon).", "r²SCAN single point with electric field gradients on a coarser k-mesh as a check (8 atoms, 1,372 k-points): 22 s on 4 vCPUs (Intel Xeon).", "r²SCAN single point (8 atoms, 720 k-points): 17 s on 4 vCPUs (AMD EPYC).", "Together these used 9.7 vCPU-minutes."]}}